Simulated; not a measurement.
{"formula": "Mg3Zn2In", "space_group": "P4/mmm", "property": "Bader charges", "method": {"name": "r²SCAN, with Bader's analysis of the density", "program": "our DFT code", "known_error": "In our tests on over 100 crystals, our DFT code's and VASP's mean charges of an element differed by 0.01 e in the median, and by about 0.3 e at most, in perchlorates, where our DFT code's match a calculation with all the electrons."}, "notes": ["A Bader charge is not an oxidation state: in a salt it's usually smaller, and in an alloy it also counts how the atoms share the space.", "Our own script averages the atoms' charges, and gives any maximum of the density on a bond between two like atoms of a non-metal or metalloid to those atoms.", "Electrons between the atoms, as in an electride, count as an atom's unless the density has a maximum there."], "structure": {"cell": {"a": 3.231, "c": 11.045}, "sites": [["Mg", "1a", 0, 0, 0], ["Mg", "2g", 0, 0, 0.3016], ["Zn", "2h", 0.5, 0.5, 0.1491], ["In", "1d", 0.5, 0.5, 0.5]], "relaxed_in": "r²SCAN", "starting_structure": "a calculated one from the Alexandria database"}, "values": {"mean_charges_e": {"Mg": 1.51, "Zn": -1.66, "In": -1.22}, "mean_basin_volumes_Å3": {"Mg": 6.9, "Zn": 29.6, "In": 35.3}}, "ground_state": {"method": "r²SCAN", "program": "our DFT code", "energy_above_hull_meV_per_atom": 64, "magnetic_order": "none"}, "run_times": {"this_property": ["Our DFT code, r²SCAN single point with Bader charges (6 atoms, 726 k-points): 11 s on 4 vCPUs (AMD EPYC)."]}}